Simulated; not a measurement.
{"material": "amorphous SiO₂/largely crystalline HfO₂ with an oxide layer of 75% Pa and 25% V", "family": "dipole layers between amorphous silica and largely crystalline hafnia", "design": {"dopant": "V", "codopant": "Pa", "share": 75}, "added_cations_1e14_per_cm2": {"Pa": 5.44, "V": 1.81}, "method": "Learned potentials made this structure. NEP89 quenched the two films, and PET-MAD relaxed them, and then, with every mass set to 25 u, melted the middle of the stack at 5000 K, held it at 3200 K for 4.5 ps, cooled it to 1400 K in 9 ps and then to 100 K, and relaxed it. r²SCAN at 500 eV (PAW, Γ point, dipole correction) then relaxed it for up to 12 steps, towards 0.12 eV/Å. Atoms tagged 0 stayed where the potentials put them, and those tagged 2 moved as one body. The undoped stacks' and crystalline oxides' values were calculated beforehand in the DFT code, with the same PAW files. A threshold shift is the vacuum step of a blank, which is the same stack with a layer of HfO₂, less this stack's.", "check_against_measurements": "This method missed its check: for six elements, differences between mean shifts were 0.32 V off, where 0.25 was allowed and predicting no change gives 0.44. That supports a large change's direction, and not its size. The other quantities are unchecked. No measured shift was compared for Pa. No measured shift was compared for V.", "limits": "There is no silicon channel, gate metal or fixed charge, and the layer was put at the interface by hand. The potentials have no explicit long-range electrostatics. PET-MAD's energies favour large dipoles more than r²SCAN's do, so it probably exaggerates differences between layers. The slab's free faces can set its gap. The melt's height is fixed by an assumed volume for each oxide, which the added thickness mostly repeats.", "note": "This is one small glass. Its step scatters from glass to glass by 0.6 to 1.2 V, depending on the layer, so only the mean of many is a prediction. A state's shares are as the DFT code divides it among the atoms, and another division would give other shares.", "zero_of_the_shifts": "The blank only adds HfO₂ to HfO₂, which should shift nothing, yet its vacuum step lies 0.26 ± 0.05 V from that of the stack with no layer, for an unknown cause. So the zero of these shifts is unsure by about that much, and those from the blank were mostly more negative than the measured ones.", "threshold_shift_of_all_cells_V": {"mean": -0.267, "standard_error": 0.06, "cells": 127, "mean_from_the_stack_with_no_layer": -0.001}, "r2SCAN": {"vacuum_step_hafnia_less_silica_eV": -1.217, "slab_gap_eV": 2.422, "highest_filled_state_shares": {"O": 0.95, "Si": 0.0, "Hf": 0.04, "V": 0.0, "Pa": 0.0}, "lowest_empty_state_shares": {"O": 0.25, "Si": 0.0, "Hf": 0.02, "V": 0.59, "Pa": 0.14}, "threshold_shift_V": -0.134, "largest_force_left_eV_per_angstrom": 0.049, "dopants": {"Pa": {"effective_coordination_number": 5.39, "oxygen_bond_angstrom": 2.169, "share_of_its_oxygens_on_Si": 0.23, "share_of_its_oxygens_on_Hf": 0.6}, "V": {"effective_coordination_number": 3.77, "oxygen_bond_angstrom": 1.699, "share_of_its_oxygens_on_Si": 0.12, "share_of_its_oxygens_on_Hf": 0.62}}, "Si_O_Si_bridges": 44, "oxygens_on_one_Si": 8, "O_O_bonds": 0}, "structure_from_the_learned_potentials": {"cell_angstrom": [10.5, 10.5, 30.0], "elements": "O O O O Si O O Si O Si O Si O O O O O Si Si O O Si Si Si O Si O O O Si O O O Si Si O O O Si O Si O O Si O Si O O Si O O O O O Si O O O O O O Si O Si Si O O O Si O O Si O O Hf O O O O O Hf O Hf Hf O O O Hf Hf O Hf Hf O O Hf Hf O O O O O O O O O Hf O O Hf Hf O O O O O O O Hf O O O Hf Hf Hf O Hf Hf O O O Hf O O O Hf O O O Hf O Hf O Hf O O O V O Pa O O O O Pa V O O O O Pa O O O O Pa Pa O O O O O Pa", "tags": "1110101011001110101010100111111101010000011100000000000110011100111100011122121222121121222221111111221212212122121121211121112222122112211121221111111111111111111111111111", "positions_angstrom": [[2.784, 5.693, 11.909], [8.033, 8.338, 9.918], [9.894, 2.445, 12.177], [5.884, 2.443, 5.692], [9.944, 2.635, 10.576], [0.564, 1.267, 5.607], [5.832, 2.101, 12.45], [8.22, 1.629, 8.492], [8.853, 5.968, 9.403], [3.917, 5.388, 10.758], [4.979, 0.571, 7.458], [3.121, 4.092, 7.875], [3.826, 0.675, 20.552], [0.173, 8.959, 9.886], [1.013, 2.758, 16.681], [8.508, 2.124, 5.452], [3.26, 2.615, 12.595], [9.2, 8.319, 6.069], [1.313, 8.05, 9.18], [8.0, 7.351, 5.463], [5.814, 0.69, 10.209], [5.835, 0.018, 8.711], [9.258, 9.115, 10.682], [1.862, 1.843, 8.969], [3.276, 1.653, 5.823], [4.258, 7.862, 9.243], [10.485, 4.1, 10.154], [3.309, 4.816, 9.347], [10.068, 6.038, 11.769], [2.415, 6.281, 13.38], [4.089, 7.63, 16.989], [0.936, 6.505, 9.533], [7.012, 6.582, 7.74], [10.22, 5.661, 10.203], [3.934, 6.487, 6.362], [2.802, 8.418, 9.73], [9.583, 1.3, 7.689], [5.411, 6.386, 5.668], [4.66, 1.943, 6.642], [0.157, 7.94, 5.42], [6.974, 6.236, 6.139], [9.5, 6.856, 14.224], [2.97, 1.663, 10.151], [4.759, 3.29, 12.709], [1.915, 0.639, 7.878], [9.534, 1.0, 6.085], [1.792, 3.168, 8.007], [2.84, 7.321, 5.503], [8.152, 7.243, 8.701], [7.395, 0.229, 8.304], [2.162, 9.77, 5.617], [4.149, 7.168, 7.804], [7.429, 4.682, 5.821], [3.195, 5.057, 6.587], [1.643, 8.293, 6.0], [4.045, 0.173, 12.043], [4.704, 6.762, 10.349], [9.048, 9.944, 5.818], [7.467, 2.858, 7.734], [7.145, 7.945, 15.037], [4.919, 4.358, 11.487], [5.619, 0.597, 11.831], [4.41, 3.12, 7.731], [1.981, 0.748, 6.232], [2.874, 1.263, 11.758], [0.525, 1.683, 9.853], [5.372, 9.001, 9.008], [1.525, 0.581, 12.345], [7.337, 3.072, 6.126], [9.196, 7.953, 7.672], [1.437, 8.235, 7.597], [10.257, 7.214, 12.832], [6.438, 10.17, 12.854], [9.545, 8.54, 12.223], [2.183, 0.548, 24.152], [0.431, 6.947, 24.576], [6.221, 1.711, 15.885], [2.187, 9.795, 22.568], [1.465, 7.632, 16.15], [5.684, 9.802, 22.564], [9.182, 0.55, 24.15], [5.684, 7.275, 22.765], [8.19, 5.282, 17.585], [5.683, 0.552, 24.149], [3.578, 4.933, 16.442], [8.074, 7.404, 17.505], [5.683, 2.025, 22.759], [3.892, 2.245, 19.217], [7.435, 8.389, 23.048], [7.434, 4.507, 24.521], [5.683, 5.802, 24.153], [0.435, 3.135, 23.05], [3.935, 4.506, 24.525], [7.433, 8.674, 20.925], [9.271, 4.774, 20.529], [6.695, 0.104, 14.834], [5.046, 9.477, 15.535], [0.426, 0.694, 20.322], [10.05, 5.924, 16.801], [10.352, 9.522, 14.846], [0.434, 4.505, 24.521], [9.184, 7.27, 22.755], [2.242, 0.274, 15.676], [7.437, 6.949, 24.575], [10.02, 9.105, 18.234], [7.434, 3.139, 23.047], [2.184, 7.268, 22.762], [9.653, 4.092, 18.657], [3.932, 8.387, 23.052], [0.292, 2.353, 19.028], [7.434, 9.757, 24.523], [0.432, 9.754, 24.519], [7.485, 0.446, 19.845], [2.184, 2.018, 22.76], [2.4, 8.964, 18.806], [2.08, 1.077, 18.455], [3.932, 6.948, 24.58], [6.171, 8.043, 16.93], [9.185, 2.021, 22.76], [7.42, 3.5, 20.979], [4.028, 3.389, 20.929], [2.135, 10.001, 20.431], [3.933, 3.138, 23.05], [7.3, 1.303, 17.807], [8.484, 0.904, 14.322], [3.726, 7.56, 19.055], [2.183, 5.798, 24.153], [5.683, 4.553, 22.566], [3.933, 1.698, 24.576], [3.935, 9.756, 24.525], [5.816, 4.638, 20.394], [7.432, 1.699, 24.574], [9.181, 9.798, 22.565], [4.103, 5.95, 20.342], [5.66, 9.996, 20.322], [9.184, 4.547, 22.564], [0.434, 1.696, 24.579], [5.59, 8.619, 18.822], [2.2, 5.001, 20.411], [3.624, 7.113, 14.096], [9.183, 5.801, 24.147], [0.418, 5.861, 20.637], [0.434, 8.384, 23.047], [2.186, 4.547, 22.569], [7.637, 5.107, 15.414], [7.428, 9.979, 16.734], [2.238, 1.579, 16.787], [5.456, 0.977, 18.698], [5.495, 3.948, 16.288], [7.379, 3.372, 17.395], [9.27, 1.336, 18.242], [5.008, 3.912, 14.182], [3.742, 2.317, 16.929], [10.023, 0.512, 13.097], [7.722, 6.438, 14.311], [8.992, 0.107, 11.14], [5.2, 3.737, 18.714], [1.317, 7.503, 13.124], [7.059, 6.123, 12.916], [3.094, 8.708, 15.396], [1.729, 5.291, 14.463], [8.502, 2.314, 9.916], [2.139, 3.539, 19.038], [2.193, 6.171, 18.603], [1.605, 5.344, 16.663], [9.712, 8.335, 16.401], [0.223, 3.256, 20.883], [3.926, 8.641, 20.89], [7.569, 5.588, 19.557], [0.459, 8.692, 20.94], [6.08, 5.914, 17.177], [9.225, 9.735, 20.211]]}, "structure_after_r2SCAN": {"cell_angstrom": [10.5, 10.5, 30.0], "elements": "O O O O Si O O Si O Si O Si O O O O O Si Si O O Si Si Si O Si O O O Si O O O Si Si O O O Si O Si O O Si O Si O O Si O O O O O Si O O O O O O Si O Si Si O O O Si O O Si O O Hf O O O O O Hf O Hf Hf O O O Hf Hf O Hf Hf O O Hf Hf O O O O O O O O O Hf O O Hf Hf O O O O O O O Hf O O O Hf Hf Hf O Hf Hf O O O Hf O O O Hf O O O Hf O Hf O Hf O O O V O Pa O O O O Pa V O O O O Pa O O O O Pa Pa O O O O O Pa", "tags": "1110101011001110101010100111111101010000011100000000000110011100111100011122121222121121222221111111221212212122121121211121112222122112211121221111111111111111111111111111", "positions_angstrom": [[2.895, 5.631, 11.823], [8.034, 8.339, 9.909], [9.923, 2.473, 12.143], [5.884, 2.443, 5.692], [9.953, 2.645, 10.539], [0.564, 1.267, 5.607], [5.875, 2.048, 12.466], [8.22, 1.629, 8.492], [8.863, 5.96, 9.371], [4.015, 5.361, 10.668], [4.979, 0.571, 7.458], [3.121, 4.092, 7.875], [3.828, 0.767, 20.233], [0.189, 8.955, 9.83], [1.038, 2.832, 16.319], [8.508, 2.124, 5.452], [3.328, 2.629, 12.534], [9.2, 8.319, 6.069], [1.341, 8.034, 9.167], [8.0, 7.351, 5.463], [5.802, 0.773, 10.154], [5.835, 0.018, 8.711], [9.276, 9.132, 10.608], [1.862, 1.843, 8.969], [3.276, 1.653, 5.823], [4.28, 7.853, 9.241], [10.511, 4.087, 10.084], [3.312, 4.842, 9.305], [10.104, 6.023, 11.694], [2.499, 6.307, 13.229], [4.166, 7.631, 16.714], [0.96, 6.486, 9.481], [7.012, 6.582, 7.74], [10.242, 5.643, 10.13], [3.934, 6.487, 6.362], [2.822, 8.384, 9.749], [9.583, 1.3, 7.689], [5.411, 6.386, 5.668], [4.66, 1.943, 6.642], [0.157, 7.94, 5.42], [6.974, 6.236, 6.139], [9.569, 6.886, 14.078], [2.998, 1.684, 10.116], [4.829, 3.294, 12.575], [1.915, 0.639, 7.878], [9.534, 1.0, 6.085], [1.792, 3.168, 8.007], [2.84, 7.321, 5.503], [8.152, 7.243, 8.701], [7.395, 0.229, 8.304], [2.162, 9.77, 5.617], [4.149, 7.168, 7.804], [7.429, 4.682, 5.821], [3.195, 5.057, 6.587], [1.643, 8.293, 6.0], [4.074, 0.173, 11.986], [4.791, 6.745, 10.308], [9.048, 9.944, 5.818], [7.467, 2.858, 7.734], [7.233, 7.996, 14.782], [5.023, 4.266, 11.29], [5.646, 0.579, 11.753], [4.41, 3.12, 7.731], [1.981, 0.748, 6.232], [2.916, 1.28, 11.711], [0.533, 1.663, 9.855], [5.378, 9.012, 9.034], [1.566, 0.629, 12.307], [7.337, 3.072, 6.126], [9.196, 7.953, 7.672], [1.437, 8.235, 7.597], [10.341, 7.233, 12.694], [6.51, 10.103, 12.676], [9.611, 8.567, 12.138], [2.201, 0.655, 23.793], [0.449, 7.054, 24.217], [6.208, 1.784, 15.652], [2.205, 9.902, 22.208], [1.51, 7.66, 15.951], [5.702, 9.909, 22.205], [9.2, 0.656, 23.791], [5.702, 7.382, 22.406], [8.251, 5.34, 17.273], [5.701, 0.659, 23.789], [3.576, 4.958, 16.254], [8.121, 7.458, 17.249], [5.701, 2.132, 22.399], [3.91, 2.307, 18.895], [7.452, 8.496, 22.689], [7.452, 4.613, 24.162], [5.701, 5.908, 23.794], [0.453, 3.241, 22.691], [3.953, 4.613, 24.165], [7.455, 8.804, 20.575], [9.315, 4.867, 20.191], [6.696, 0.175, 14.631], [5.072, 9.502, 15.311], [0.464, 0.795, 20.003], [10.089, 6.015, 16.524], [10.449, 9.557, 14.635], [0.451, 4.611, 24.162], [9.202, 7.377, 22.396], [2.294, 0.361, 15.38], [7.454, 7.056, 24.216], [10.054, 9.225, 17.925], [7.452, 3.246, 22.688], [2.201, 7.374, 22.402], [9.714, 4.177, 18.309], [3.95, 8.494, 22.692], [0.329, 2.434, 18.704], [7.452, 9.864, 24.164], [0.45, 9.861, 24.159], [7.506, 0.565, 19.533], [2.202, 2.124, 22.401], [2.505, 9.089, 18.399], [2.101, 1.166, 18.133], [3.949, 7.054, 24.221], [6.228, 8.09, 16.669], [9.203, 2.127, 22.401], [7.441, 3.573, 20.62], [4.02, 3.488, 20.565], [2.16, 10.079, 20.063], [3.951, 3.245, 22.69], [7.338, 1.386, 17.535], [8.517, 0.91, 14.217], [3.769, 7.637, 18.756], [2.201, 5.905, 23.794], [5.701, 4.66, 22.207], [3.951, 1.804, 24.217], [3.953, 9.863, 24.166], [5.855, 4.723, 20.05], [7.45, 1.806, 24.214], [9.199, 9.905, 22.206], [4.16, 6.026, 20.012], [5.696, 10.089, 20.0], [9.202, 4.654, 22.204], [0.451, 1.803, 24.22], [5.626, 8.692, 18.523], [2.231, 5.076, 20.08], [3.681, 7.19, 13.914], [9.201, 5.907, 23.788], [0.444, 5.95, 20.303], [0.452, 8.491, 22.688], [2.204, 4.653, 22.209], [7.631, 5.139, 15.124], [7.45, 10.035, 16.488], [2.274, 1.664, 16.466], [5.476, 1.056, 18.404], [5.522, 4.017, 16.063], [7.42, 3.437, 17.128], [9.308, 1.408, 17.962], [5.06, 4.047, 13.98], [3.792, 2.374, 16.606], [10.053, 0.528, 12.99], [7.778, 6.484, 14.049], [9.025, 0.127, 11.066], [5.23, 3.792, 18.375], [1.406, 7.521, 12.91], [7.174, 6.219, 12.618], [3.128, 8.746, 15.248], [1.775, 5.332, 14.297], [8.502, 2.331, 9.907], [2.149, 3.667, 18.637], [2.22, 6.283, 18.336], [1.624, 5.308, 16.479], [9.763, 8.338, 16.15], [0.277, 3.36, 20.534], [3.926, 8.732, 20.544], [7.613, 5.669, 19.239], [0.482, 8.812, 20.571], [6.126, 5.967, 16.901], [9.254, 9.868, 19.883]]}, "run_times": ["melt and quench of 2 cells with the learned potential PET-MAD, 64 runs (172 atoms): 1,989 to 6,439 s each on 4 vCPUs (AMD EPYC, Intel Xeon).", "r²SCAN relaxation, 128 runs (172 atoms): 423 to 2,079 s each on 16 vCPUs (AMD EPYC, Intel Xeon).", "HSE06 single point, 4 runs (172 atoms): 623 to 1,666 s each on 16 vCPUs (AMD EPYC, Intel Xeon)."]}